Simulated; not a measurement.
{"formula": "Mg2HgS3", "space_group": "Fdd2", "property": "point defect", "of": {"defect": "Mg vacancy", "site": ["Mg", "8a", 0, 0, 0]}, "method": {"name": "r²SCAN supercell at one k-point, searched from several starting structures in PBEsol, corrected for its size, and set against HSE06's band edges", "program": "VASP 6.6.1, with our DFT code for the band edges and the permittivity, and pydefect 0.10.1 for the correction"}, "notes": ["At a charge of 0 or above, the vacancy's holes can bond the anions around it in many ways. So further starting structures brought those anions together, or moved one towards the empty site. The most promising new structures, if any, were also relaxed in r²SCAN, and count where it finds them clearly lower. A still lower one isn't ruled out.", "The remaining notes are on the crystal's structure and ground state.", "The gap in r²SCAN is typically 20 to 30% too narrow, by our tests."], "caution": "Some of these results are doubtful; see the notes after them.", "structure": {"cell": {"a": 8.116, "b": 24.353, "c": 11.504}, "sites": [["Mg", "8a", 0, 0, 0], ["Mg", "8a", 0, 0, 0.4986], ["Mg", "16b", 0.0015, 0.1657, 0.4978], ["Hg", "16b", 0.0004, 0.3312, 0.4989], ["S", "16b", 0, 0.2455, 0.3684], ["S", "16b", 0.0102, 0.0811, 0.875], ["S", "16b", 0.0092, 0.4173, 0.8775]], "relaxed_in": "r²SCAN", "starting_structure": "a calculated one from the Alexandria database"}, "values": {"host_band_gap_eV": 2.75, "stable_charges": [4, 2, 0, -2], "further_charges_may_be_stable": true, "transition_levels": [{"charges": "+4/+2", "above_valence_band_eV": 0.47, "below_conduction_band_eV": 2.28}, {"charges": "+2/0", "above_valence_band_eV": 1.02, "below_conduction_band_eV": 1.73}, {"charges": "0/-2", "above_valence_band_eV": 1.46, "below_conduction_band_eV": 1.29}], "formation_energy_with_fermi_level_at_valence_band_top_eV": {"+4": -0.94, "+3": -0.3, "+2": 0.0, "+1": 1.25, "0": 2.03, "-2": 4.94}, "formation_energy_with_fermi_level_in_mid_gap_eV": 2.03, "growth_for_these_energies": {"favours_the_defect": "most", "chemical_potentials_from_elements_at_0_K_eV": {"Mg": -3.35}, "in_equilibrium_with": ["the phases into which the crystal would decompose, in its place", "elemental S", "solid MgS from the Materials Project"]}, "opposite_growth": {"chemical_potentials_from_elements_at_0_K_eV": {"Mg": -2.87}, "in_equilibrium_with": ["the phases into which the crystal would decompose, in its place", "elemental Hg", "solid HgS from the Materials Project", "solid MgS from the Materials Project"], "adds_to_formation_energy_eV": 0.48}}, "ground_state": {"method": "r²SCAN", "program": "our DFT code", "energy_above_hull_meV_per_atom": 34, "magnetic_order": "none"}, "notes_on_the_results": {"notes": ["Charges from +4 to −2 were calculated, in a supercell of 72 atoms whose images lie 11.5 Å apart. There, at one mean-value k-point, away from Γ, VASP relaxed 52 defect structures with PBEsol, and then, with r²SCAN, the best at each charge that the defect held. A relaxation stops, often at its first step in the second functional, once it is predicted to gain under 4 meV more in the first or 8 meV in the second, and that gain is counted. One that runs out of steps may have up to 50 meV left. The size correction (after Kumagai and Oba) uses a static permittivity of 9.1 to 9.9 by axis. Of three sites it is on the one that is lowest at a charge of −2, by 0.04 and 0.06 eV in PBEsol. Its other charges were started only there, and on another site its levels may differ.", "Aligned by the mean electrostatic potential, HSE06's valence-band top lies 0.40 eV below r²SCAN's, and its conduction-band bottom 0.15 eV above r²SCAN's, whose gap is 2.20 eV with the supercell's settings. These values leave out spin–orbit coupling, which hardly changes the ground state's gap. Unless it is said below, a deep level stays put while those edges move, so its depth changes by that edge's shift.", "The level (+4/+2) takes more than one electron at once (negative U), and there the charge +3 lies 0.17 eV higher. The level (+2/0) takes more than one electron at once (negative U), and there the charge +1 lies 0.24 eV higher. The level (0/−2) takes more than one electron at once, but there the charge −1 lies 0.03 eV higher with its hole self-trapped (and its self-interaction taken out), so near that a negative U isn't shown.", "At a charge of −2, its 4 nearest S (at first 2.44 Å away) move about 0.1 Å inwards. At a charge of 0, its 4 nearest S (at first 2.44 Å away) move by 0.1 to 0.6 Å inwards, and two S have formed a bond of 2.09 Å. At a charge of +2, one S atom nearby moves 2.3 Å, into the empty site, and then has 2 S at 2.08 to 2.11 Å. At a charge of +4, one S atom nearby moves 2.2 Å, into the empty site, and then has 2 S at 1.99 to 2.12 Å, while one other S atom moves 2.0 Å towards the site, and 4 atoms have between them formed 3 S–S bonds of 1.99 to 2.12 Å.", "These energies put the crystal 34 meV per atom above its competing phases of other formulas, so it is taken as level with them, which narrows the chemical potentials' range or fixes them.", "The following capture's numbers are only for information, and aren't settled, since one of its two states is never stable. At a charge of −1 the defect can capture an electron from the conduction-band bottom, which frees 1.32 eV. The atoms then move, by 7.6 amu^½ Å in mass-weighted distance, and give 0.66 eV to phonons, so the emission peaks at 0.66 eV. Of that relaxation, 0.17 eV is the correction for the cell's size, mostly for the ions' polarisation beyond it. The motion and its forces are only those within the cell. By the forces that set off that motion, the phonons' mean energy is 26 meV, and so the Huang–Rhys factor is 25. That makes the band 0.31 eV wide at half its height in the cold, and 0.45 eV at 300 K. The two states' parabolas cross 0.16 eV up, which is the classical barrier to capture without light. Any error in HSE06's gap passes into these energies. This capture is at the level (−1/−2), 1.43 eV above the valence-band top and 1.32 eV below the conduction-band bottom. That isn't among the levels above, since the state at a charge of −1 misses being stable by 0.03 eV where it comes nearest. In that state the hole traps itself. 79% of its orbital is on one S. The S's 2 bonds to Mg, of 2.39 Å, lengthen by 0.09 Å, and its bond to Hg, of 2.44 Å, lengthens by 0.22 Å. The S moves 0.36 Å relative to those neighbours.", "With the Fermi level at the valence-band top, the formation energy is 3.51 eV at a charge of −1. By these runs that charge is never stable.", "With the Fermi level less than 0.23 eV above the valence-band top, or less than 0.27 eV below the conduction-band bottom, its energy is below zero, so it would form until it had pushed the Fermi level back.", "The size correction reaches 2.1 eV, so the energy at a charge of +4 is less sure. Only the nearest neighbours are listed, so longer bonds may be left out. HSE06 often makes so wide a gap too narrow, by a few tenths of an eV or, in the widest, by over 2 eV, so levels may lie further from one edge or both than is given, and one just inside the true gap may be missed. The edges' error also passes into the formation energies of charged states, and of those with a shallow or localised carrier."], "on_the_method": {"known_error": "This sort of defect wasn't checked systematically, but donors' levels deeper than 0.1 eV were 0.4 eV from measured ones on average, and anion vacancies' 0.6 eV; formation energies were 0.5 eV off for Schottky and Frenkel pairs, nearly all in halides, and a like calculation of neutral oxygen vacancies was 0.8 eV off."}}, "run_times": {"this_property": ["Our DFT code, r²SCAN single point (24 atoms, 25 k-points): 18 s on 4 vCPUs (AMD EPYC).", "Our DFT code, HSE06 single point (24 atoms, 25 k-points): 1.7 min on 32 vCPUs (AMD EPYC).", "Our DFT code, r²SCAN single point with band energies (24 atoms, 32 k-points, bands at 4 k-points): 32 s on 4 vCPUs (AMD EPYC).", "Our DFT code, r²SCAN DFPT Γ-point phonons, permittivity and Born charges with their ground state (24 atoms, 32 k-points, further k-points of its own for the field's response): 3.4 min on 16 vCPUs (AMD EPYC).", "pydefect, finite-size charge corrections, 58 runs: 2 to 5 s each on 4 vCPUs, summing to 2.7 min.", "Its runs, timed or not, include those on the perfect crystal, and any on an element, but not those behind its hull of competing phases."]}}